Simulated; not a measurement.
{"formula": "LaY3Mg4", "space_group": "P4/mmm", "property": "relaxed structure and formation energy", "method": {"name": "r²SCAN", "program": "dft", "known_error": "On alloys and other crystals with few anions or none in our tests, it missed measured formation enthalpies by 0.05 eV per atom and volumes by 1.5% on average. Its competing phases and elements may have used any of our builds. Put on one zero, their energies agreed within 0.13 meV per atom in nine of ten, but about one magnetic run in fifty ended in another state."}, "notes": ["A learned potential took the relaxation's first steps, and DFT finished it. No distortion of lower symmetry was looked for, except any that an order of spins or orbitals brings, so the crystal may be unstable against one.", "The hull is built from a list of measured and predicted phases of these elements, in the same method. Most of those were relaxed by a learned potential and then loosely by DFT, which in a few left the potential's cell as it was.", "In our tests the cohesive energies of 22 transition metals missed by 0.4 eV per atom on average, and a compound carries its elements' errors in proportion.", "The states at the Fermi level are averaged over about 0.1 eV.", "A label such as Y1 counts that element's sites, in the structure's order.", "The formation energy is relative to double hcp La, hcp Y (ferromagnetic in r²SCAN, unlike the real metal; the moments lower that metal by about 40 meV per Y atom) and hcp Mg.", "Our list of phases has no other structure of this formula, so none was compared."], "caution": "Some of these results are doubtful; see the notes after them.", "values": {"formation_energy_eV_per_atom": -0.109, "energy_above_hull_meV_per_atom": 6, "cohesive_energy_eV_per_atom": 3.0, "band_gap_eV": 0.0, "states_at_fermi_level_per_eV_per_atom": 0.96, "unenhanced_sommerfeld_coefficient_mJ_per_K2_per_mol_of_atoms": 2.27, "density_g_per_cm3": 3.65, "volume_Å3_per_atom": 28.61, "magnetic_order": "ferrimagnetic", "kind_of_order_is_decided_in_this_method": true, "net_moment_μB_per_formula_unit": 0.13, "dimensions_of_bonding": 3, "is_polar": false, "nearest_neighbours_Å": {"Y–Mg": 3.3, "La–Mg": 3.38}, "neighbours": {"La": "8 Mg at 3.38 Å and 6 Y (4 at 3.84 and 2 at 3.88 Å)", "Y1": "8 Mg at 3.30 Å, 4 Y at 3.84 Å and 2 La at 3.88 Å", "Y2": "8 Mg at 3.38 Å, 4 La at 3.84 Å and 2 Y at 3.88 Å", "Y3": "8 Mg at 3.30 Å and 6 Y (4 at 3.84 and 2 at 3.88 Å)", "Mg": "6 Y (4 at 3.30 and 2 at 3.38 Å) and 2 La at 3.38 Å"}, "shortest_distances_of_other_pairs_Å": {"Mg–Mg": 3.75}, "lowest_mixture_of_other_formulas": [{"formula": "YMg", "space_group": "Pm-3m", "share_of_atoms": 0.75, "formation_energy_eV_per_atom": -0.112, "structure_is_from": "the Materials Project"}, {"formula": "LaMg", "space_group": "Pm-3m", "share_of_atoms": 0.25, "formation_energy_eV_per_atom": -0.125, "structure_is_from": "the Materials Project"}], "energy_above_that_mixture_meV_per_atom": 6}, "structure": {"cell": {"a": 5.435, "c": 7.75}, "sites": [["La", "1a", 0, 0, 0], ["Y", "1b", 0, 0, 0.5], ["Y", "1c", 0.5, 0.5, 0], ["Y", "1d", 0.5, 0.5, 0.5], ["Mg", "4i", 0, 0.5, 0.2584]], "relaxed_in": "r²SCAN", "before_relaxation": {"source": "a calculated one from the Alexandria database", "space_group": "P4/mmm", "cell": {"a": 5.428, "c": 7.682}, "sites": [["La", "1a", 0, 0, 0], ["Y", "1b", 0, 0, 0.5], ["Y", "1c", 0.5, 0.5, 0], ["Y", "1d", 0.5, 0.5, 0.5], ["Mg", "4i", 0, 0.5, 0.2569]]}}, "notes_on_the_results": {"notes": ["The relaxed crystal is itself among the listed phases, one from Alexandria.", "Only some starts reach its moments, and DFT often gives such a metal moments that the real one lacks, so this one's may not be real."]}, "run_times": {"relaxation_and_ground_state": ["The learned potential PET-MAD, first guess at the structure, which DFT may not use (8 atoms): 8 s on 4 vCPUs (Intel Xeon).", "r²SCAN single point, 11 runs (8 atoms): from 7 s (245 k-points, light settings) to 44 s (400 k-points, spin-polarised) on 4 vCPUs (AMD EPYC), summing to 3.5 min.", "r²SCAN single point, 5 runs (16 atoms, spin-polarised): from 16 s to 51 s (both of those: 100 k-points, light settings) on 16 vCPUs (AMD EPYC), summing to 2.2 min.", "r²SCAN relaxation (8 atoms, 245 k-points, spin-polarised, 4 steps): 14 s on 16 vCPUs (AMD EPYC).", "r²SCAN single point with band energies (16 atoms, 200 k-points, bands at 58 k-points, spin-polarised): 40 s on 16 vCPUs (AMD EPYC).", "Together these used 64 vCPU-minutes."]}}